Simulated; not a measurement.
{"property": "formation energy and charge levels of a defect in a 2D semiconductor or insulator", "host": "monolayer MoSe₂ (2H)", "formula": "MoSe2", "defect": "Re on a site of Mo beside C on a site of Se", "symbol": "Re_Mo–C_Se", "series": ["Atoms on a site of Mo, beside C on a site of Se, in monolayer MoSe₂, with what is put in changing", "Monolayers with Re on the site of a cation beside C on the site of an anion, with the host changing"], "method": "Plane-wave PAW DFT in our DFT code, on a free-standing monolayer that repeats only in its plane, with no symmetry and no vibrations. r²SCAN+rVV10 made 61 rough relaxations in a cell of 48 sites at one k-point, from different sites, remade bonds, random moves and net spins, and from the lowest neutral shapes among 120 relaxations in a learned potential. The search had no starts from the learned potential PET-MAD. In 3,051 other cases its starts gave a neutral form over 0.1 eV (4% of a typical gap) below the other first starts' in 1.0%, and such a form of another defect in 2.4%. That test covered only neutral states. r²SCAN+rVV10 relaxed the lowest few at each charge in the main cell of 108 sites at Γ, and HSE06, which has no dispersion here, relaxed the lowest few of those, and each charge's shape at the next. r²SCAN+rVV10 also tried HSE06's lowest. rev-vdW-DF2 relaxed only r²SCAN+rVV10's lowest, or failing that HSE06's. Each of these three functionals has its own lattice, which is held. Forces were brought under 0.025 eV/Å. The charges from −2 to +2 were tried. The screened hybrid is a single point on HSE06's structure. It is r²SCAN with a share of exact exchange that follows the sheet's calculated screening, from 6% at short range to 100% at long range. Spin–orbit coupling is only in the values that name it, which are single points with any moment along the normal. Each listed charge's lowest state in the main cell was tested by our DFT code's search for lower electronic states. A charged cell is corrected to a lone defect by our own form of the dielectric-slab correction (after Komsa and others, Phys. Rev. X 4, 031044), with r²SCAN+rVV10's static polarisabilities and the far atoms' potentials.", "lab_check_and_known_error": "This kind missed its lab check for levels, sites and ionisation energies, and passed it for the type of doping. The levels were measured by tunnelling in Mo and W dichalcogenides on substrates, while these sheets are free, and are themselves uncertain by 0.1 to 0.35 eV. With spin–orbit shifts added, HSE06's one-electron levels missed 21 measured depths by 0.30 eV on average (14% of the gap, against a mark of 10%), mostly by being shallower, and ordered 87% of clearly different pairs rightly. Its charge transition levels missed 12 by 0.29 eV (15%), the screened hybrid's by 0.27 (14%), and both ordered only 55% rightly. HSE06 had the measured type of doping in 24 of 26 cases, and the site, shape or spin in 10 of 14, some of them measured on thicker crystals, and two hosts' ionisation energies missed by 3% on average. Before doubtful measurements were set aside those were 25 of 29, 10 of 15 and, for three hosts, 6%. No formation energy was checked against a measurement. In r²SCAN+rVV10, and mostly in Mo and W dichalcogenides, a cell about twice as large moved formation energies and levels by 0.02 eV on average (under 1% of the mean energy or gap), though a shallow carrier's can move by 0.2. In that functional VASP repeated 49 formation energies to 0.02 eV on average (0.7% of their mean size), and 99 levels to under 0.01 eV (0.3% of the gap). In 59 cases from across this kind, a search with three times the starts found an HSE06 state that was over 0.1 eV lower (4% of a typical gap) at 10 of 195 charges, by up to 0.85 eV, though at none in a Mo or W dichalcogenide.", "definitions": "A defect counts as named while its guests stay near their sites and no other atom leaves its own by most of a bond. Other defects of the same atoms, such as swaps, weren't searched in full. Charge transition levels are thermodynamic, between the lowest shapes and spins found at each charge, and include the weakly screened energy of charging a sheet in vacuum. Of the band gaps, only the screened hybrid's and G₀W₀'s have that energy too, so a level just beyond another method's edge (a negative depth) can be inside a free sheet's gap. The screened hybrid's depths can be a few tenths of an eV too large, as its gap is mostly wider than G₀W₀'s and lacks spin–orbit coupling. A substrate or a dielectric would narrow the gap, and make donors and acceptors shallower. A carrier spreads over the cell if its mean weight on the outer half of the atoms is over 60% of that on all. A charge that is only such a carrier isn't counted, and a method that doesn't hold a charge has no value for its levels. A defect that is positive at mid-gap acts as a donor, and one that is negative as an acceptor, while a neutral one may still be a deep trap. There two charges are given where a level lies within 0.1 eV, and a neutral defect's spread carrier counts as given up. The screening length is 2π times the in-plane polarisability. One-electron levels are Kohn–Sham eigenvalues above that method's valence band, aligned by the far atoms with no charge correction. They're among the ten bands on either side of the last filled one, less those that spread over the cell. Without spin or spin–orbit coupling each holds two electrons. HSE06's solid reservoirs have r²SCAN+rVV10's cells, which are scaled to its own minimum unless they hold layers, chains or molecules. In a limit that is rich in one of the host's elements, the monolayer sets the other's, and no further compound is considered. A method in which the monolayer is unstable against its elements has no such limits. Heights count from the bent sheet, and nearest atoms are in Å from the defect's middle, with z along the normal. Moments are Hirshfeld's. A small v is a vacancy.", "notes": ["HSE06 suits metals poorly, so its formation energies that rest on metallic Re are less sure, though the levels don't rest on that. In HSE06, r²SCAN+rVV10 and rev-vdW-DF2 that metal has a cohesion of about 6.8, 8.0 and 8.1 eV an atom.", "At the charge +2, r²SCAN+rVV10 didn't hold a further hole at the defect.", "At the charge -2, r²SCAN+rVV10 didn't hold a further electron at the defect."], "host_values": {"lattice_constants_Å": {"HSE06": [3.281], "r²SCAN+rVV10": [3.304], "rev-vdW-DF2": [3.304]}, "bonds_in_HSE06_Å": {"Mo–Se": [2.51]}, "band_gap_eV": {"HSE06": 1.98, "screened hybrid": 2.44, "r²SCAN+rVV10": 1.57, "rev-vdW-DF2": 1.49, "r²SCAN+rVV10 with spin–orbit coupling": 1.46, "G₀W₀ from r²SCAN, on HSE06's structure": 2.18}, "valence_band_from_the_vacuum_eV": {"HSE06": -5.72, "screened hybrid": -5.99, "r²SCAN+rVV10": -5.58, "rev-vdW-DF2": -5.53, "r²SCAN+rVV10 with spin–orbit coupling": -5.48}, "static_screening_length_in_r²SCAN+rVV10_Å": 49.5, "carriers_trapped_by_the_perfect_sheet": {"about": "In the same cells and methods, the sheet with no defect was searched for a pair of holes or of electrons that traps itself, from joined atoms and broken bonds, and in HSE06 for a single carrier, from a few distortions. A positive depth means that they are lower trapped than in the band, and a negative one that the state is metastable. No barrier to trapping was calculated, and none of this was checked against a measurement.", "states": [{"carriers": "an electron", "structure_in_HSE06": "No bond is made or broken. The largest moment is 0.53 μB, on Mo.", "transition": "(0/-1)", "below_the_conduction_band_eV": {"HSE06": -0.29, "screened hybrid": -0.07}}]}, "formation_energy_eV_per_formula_unit": {"HSE06": -2.31, "r²SCAN+rVV10": -2.05, "rev-vdW-DF2": -1.85}}, "formation_energy_when_neutral_eV": {"from hcp Re, graphite, bcc Mo and solid Se (P3_121)": {"HSE06": 4.33, "r²SCAN+rVV10": 4.28, "rev-vdW-DF2": 4.07}, "on the two limits": "They are lower bounds, since a guest's own compounds with the host's elements may form first, which can raise them by several eV.", "Mo-rich, with Re from hcp Re and C from graphite": {"HSE06": 3.18, "r²SCAN+rVV10": 3.26, "rev-vdW-DF2": 3.14}, "Se-rich, with Re from hcp Re and C from graphite": {"HSE06": 2.02, "r²SCAN+rVV10": 2.24, "rev-vdW-DF2": 2.22}}, "energy_to_part_it_into_its_two_neutral_defects_eV": {"HSE06": 0.88, "r²SCAN+rVV10": 0.89, "rev-vdW-DF2": 0.88}, "charge_with_the_Fermi_level_at_mid_gap": {"HSE06": "0", "screened hybrid": "0", "r²SCAN+rVV10": "0", "rev-vdW-DF2": "0"}, "charges_stable_within_the_gap": {"HSE06": [1, 0, -1], "screened hybrid": [1, 0, -1]}, "charge_transition_levels": [{"transition": "(+1/0)", "from_the_vacuum_eV": {"HSE06": -5.2, "screened hybrid": -5.26, "r²SCAN+rVV10": -5.25, "rev-vdW-DF2": -5.23, "r²SCAN+rVV10 with spin–orbit coupling": -5.24}, "above_the_valence_band_eV": {"HSE06": 0.52, "screened hybrid": 0.72, "r²SCAN+rVV10": 0.33, "rev-vdW-DF2": 0.3, "r²SCAN+rVV10 with spin–orbit coupling": 0.24}, "below_the_conduction_band_eV": {"HSE06": 1.45, "screened hybrid": 1.71, "r²SCAN+rVV10": 1.24, "rev-vdW-DF2": 1.19, "r²SCAN+rVV10 with spin–orbit coupling": 1.23}}, {"transition": "(0/-1)", "from_the_vacuum_eV": {"HSE06": -4.24, "screened hybrid": -4.25, "r²SCAN+rVV10": -4.32, "rev-vdW-DF2": -4.4, "r²SCAN+rVV10 with spin–orbit coupling": -4.31}, "above_the_valence_band_eV": {"HSE06": 1.48, "screened hybrid": 1.73, "r²SCAN+rVV10": 1.26, "rev-vdW-DF2": 1.13, "r²SCAN+rVV10 with spin–orbit coupling": 1.17}, "below_the_conduction_band_eV": {"HSE06": 0.49, "screened hybrid": 0.7, "r²SCAN+rVV10": 0.31, "rev-vdW-DF2": 0.36, "r²SCAN+rVV10 with spin–orbit coupling": 0.3}}], "agreement_of_the_methods": "HSE06, r²SCAN+rVV10 and rev-vdW-DF2 agree on the sign of the formation energy from the elements, and span 0.26 eV, or 6% of the largest. HSE06, screened hybrid, r²SCAN+rVV10 and rev-vdW-DF2 agree on its charge at mid-gap. From the vacuum, the 4 functionals' (+1/0) levels span 0.06 eV, or 3% of HSE06's gap. From the vacuum, the 4 functionals' (0/-1) levels span 0.16 eV, or 8% of HSE06's gap.", "states": [{"charge": 1, "method": "HSE06", "net_spin_μB": 0, "structure": "One Re lies 0.07 Å along the normal and 0.05 Å sideways from a site of Mo, with 1 C at 2.00 Å, 5 Se at 2.50 (×4) and 2.52 Å and 6 Mo at 3.20 (×2), 3.28 (×2) and 3.30 (×2) Å. One C lies 0.94 Å inwards from a site of Se, with 1 Re at 2.00 Å and 2 Mo at 2.01 Å. The two sites are 2.52 Å apart. The Re and the C are 1.99 Å apart.", "Bader_charges_e": ["Re +0.83", "C -0.89"], "one_electron_levels_in_the_gap_eV": {"HSE06": ["1.25: empty, 38% on Se, 36% on Mo, 23% on C", "1.77: empty, 69% on Mo, 16% on Se, 13% on Re"], "r²SCAN+rVV10 with spin–orbit coupling": ["0.73 (×2): empty", "1.27 (×2): empty"]}, "charge_correction_eV": 0.72, "nearest_atoms": ["Re 0.00 -0.92 -0.14", "C 0.00 0.92 0.63", "Mo 1.61 1.84 -0.13", "Mo -1.62 1.84 -0.14", "Se 1.59 -1.84 1.56", "Se -1.59 -1.84 1.56", "Se 1.65 -1.93 -1.72", "Se -1.65 -1.93 -1.72", "Se 0.00 0.91 -1.88", "Se -1.60 3.70 1.58", "Se 1.60 3.70 1.58", "Se 3.22 0.93 1.58", "Se -3.22 0.93 1.58", "Mo 1.64 -3.79 -0.04", "Mo -1.64 -3.79 -0.04", "Mo 3.28 -0.96 -0.06", "Mo -3.28 -0.96 -0.06", "Mo 0.00 4.71 -0.06"]}, {"charge": 0, "method": "HSE06", "net_spin_μB": 1, "structure": "One Re lies 0.05 Å along the normal and 0.12 Å sideways from a site of Mo, with 1 C at 1.99 Å, 5 Se at 2.51 Å and 6 Mo at 3.08 (×2), 3.28 (×2) and 3.36 (×2) Å. One C lies 0.76 Å inwards from a site of Se, with 1 Re at 1.99 Å and 2 Mo at 2.03 Å. The two sites are 2.51 Å apart. The Re and the C are 1.99 Å apart.", "largest_moments_μB": ["C 0.39", "Mo 0.11", "Mo 0.11", "Mo 0.08", "Mo 0.08", "Se 0.07", "Mo 0.07"], "Bader_charges_e": ["Re +0.86", "C -0.93"], "one_electron_levels_in_the_gap_eV": {"HSE06": ["0.53: up, filled, 41% on Mo, 34% on Se, 22% on C", "1.51: down, empty, 41% on Mo, 37% on Se, 18% on C"], "r²SCAN+rVV10 with spin–orbit coupling": ["0.44: filled", "1.02: empty"]}, "nearest_atoms": ["Re 0.00 -0.88 -0.12", "C 0.00 0.88 0.81", "Mo 1.56 1.77 -0.13", "Mo -1.56 1.77 -0.13", "Se 1.58 -1.86 1.56", "Se -1.58 -1.86 1.56", "Se -1.64 -1.94 -1.70", "Se 1.64 -1.94 -1.70", "Se 0.00 0.88 -1.92", "Se -1.60 3.65 1.58", "Se 1.60 3.65 1.58", "Se 3.21 0.90 1.59", "Se -3.21 0.90 1.59", "Mo -1.63 -3.82 -0.03", "Mo 1.63 -3.82 -0.03", "Mo 3.28 -0.99 -0.06", "Mo -3.28 -0.99 -0.06", "Mo 0.00 4.67 -0.05"]}, {"charge": -1, "method": "HSE06", "net_spin_μB": 0, "structure": "One Re lies 0.26 Å sideways from a site of Mo, with 1 C at 1.90 Å, 5 Se at 2.52 (×3) and 2.55 (×2) Å and 6 Mo at 2.98 (×2), 3.27 (×2) and 3.54 (×2) Å. One C lies 0.72 Å inwards from a site of Se, with 1 Re at 1.90 Å and 2 Mo at 2.04 Å. The two sites are 2.51 Å apart. The Re and the C are 1.89 Å apart.", "Bader_charges_e": ["Re +0.92", "C -0.96"], "one_electron_levels_in_the_gap_eV": {"HSE06": ["0.82: filled, 46% on Mo, 34% on Se, 16% on C, 5% on Re"], "r²SCAN+rVV10 with spin–orbit coupling": ["0.72 (×2): filled"]}, "charge_correction_eV": 0.73, "nearest_atoms": ["Re 0.00 -0.83 -0.05", "C 0.00 0.83 0.85", "Mo -1.56 1.71 -0.14", "Mo 1.56 1.71 -0.14", "Se 1.55 -1.97 1.57", "Se -1.55 -1.97 1.57", "Se 1.58 -2.03 -1.65", "Se -1.58 -2.03 -1.65", "Se 0.00 0.83 -1.95", "Se 3.19 0.83 1.59", "Se -3.19 0.83 1.59", "Se -1.60 3.57 1.57", "Se 1.60 3.57 1.57", "Mo 3.26 -1.07 -0.04", "Mo -3.26 -1.07 -0.04", "Mo 1.62 -3.98 -0.02", "Mo -1.62 -3.98 -0.02", "Mo 0.00 4.59 -0.06"]}], "lowest_neutral_shapes_of_the_search": [{"method": "r²SCAN+rVV10, roughly, in the small cell", "above_the_lowest_eV": 0.0, "net_spin_μB": 1, "structure": "One Re lies 0.13 Å sideways from a site of Mo, with 1 C at 1.99 Å, 5 Se at 2.52 Å and 6 Mo at 3.09 (×2), 3.30 (×2) and 3.41 (×2) Å. One C lies 0.77 Å inwards from a site of Se, with 1 Re at 1.99 Å and 2 Mo at 2.04 Å. The two sites are 2.53 Å apart. The Re and the C are 1.99 Å apart."}, {"method": "r²SCAN+rVV10, roughly, in the small cell", "above_the_lowest_eV": 0.71, "net_spin_μB": 1, "structure": "One Re lies 0.06 Å along the normal and 0.11 Å sideways from a site of Mo, with 1 C at 2.01 Å, 5 Se at 2.48 (×2), 2.51 (×2) and 2.54 Å and 6 Mo at 3.21 (×2), 3.27 (×2) and 3.45 (×2) Å. One C lies 1.08 Å inwards and 0.09 Å sideways from a site of Se, with 1 Re at 2.01 Å, 2 Mo at 2.05 Å and 1 Se at 2.31 Å. The two sites are 2.53 Å apart. The Re and the C are 2.01 Å apart."}], "run_times": ["r²SCAN+rVV10 single point in our DFT code (48 atoms): 16 s on 4 vCPUs (AMD EPYC).", "r²SCAN+rVV10 rough relaxations of the search, up to eight in turn, in our DFT code, 13 runs (48 atoms): 86 to 2,421 s each on 4 vCPUs (AMD EPYC 9755).", "relaxations with a learned potential, and not DFT (48 atoms): 3 s on one shared H100.", "r²SCAN+rVV10 single point in our DFT code, 5 runs (108 atoms): 37 to 180 s each on 16 vCPUs (AMD EPYC, AMD EPYC 9755, Intel Xeon Platinum 8488C).", "r²SCAN+rVV10 relaxation in our DFT code, 6 runs (108 atoms): 133 to 726 s each on 16 vCPUs (AMD EPYC 9755, Intel Xeon 6975P-C).", "HSE06 single point in our DFT code (108 atoms): 18 s on one H200.", "HSE06 relaxation in our DFT code, 7 runs (108 atoms): 15 to 29 s each on one H100.", "HSE06 search for a lower electronic state in our DFT code, 3 runs (108 atoms): 39 to 100 s each on one H100.", "r²SCAN+rVV10 search for a lower electronic state in our DFT code, 3 runs (108 atoms): 437 to 735 s each on 16 vCPUs (AMD EPYC 9755, Intel Xeon 6975P-C).", "screened hybrid single point in our DFT code (108 atoms): 23 s on one H200.", "screened hybrid single point with a search for a lower electronic state in our DFT code, 3 runs (108 atoms): 45 to 97 s each on one H100.", "rev-vdW-DF2 single point in our DFT code (108 atoms): 30 s on 16 vCPUs (AMD EPYC).", "rev-vdW-DF2 relaxation with a search for a lower electronic state in our DFT code, 3 runs (108 atoms): 113 to 219 s each on 16 vCPUs (AMD EPYC 9755, Intel Xeon 6975P-C).", "r²SCAN+rVV10 spin–orbit single point in our DFT code (108 atoms): 14 s on one H200.", "r²SCAN+rVV10 spin–orbit single point with a search for a lower electronic state in our DFT code, 3 runs (108 atoms): 27 to 63 s each on one H100."]}